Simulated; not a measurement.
{"material": "amorphous Be₂P₂O₇ on 4H-SiC", "family": "amorphous insulators on GaN and silicon carbide", "design": {"channel": "4H-SiC", "host": "P", "guest": "Be", "share": 0.5, "nitrogen": 0}, "what": "one cell of amorphous Be₂P₂O₇", "formula": "Be22O77P22", "method": "Quenched from the melt with the learned potential PET-MAD, which also gave the vibrations, and relaxed with its cell in r²SCAN (our DFT code). The gap with vibrations is from one snapshot, so its difference from the gap at rest is noisy. A gap is at Γ. It passes over one filled level for every 20 anions, and up to as many empty ones that are spread over fewer than ten atoms. The optical permittivity is from r²SCAN in VASP.", "check_against_measurements": {"summary": "Barriers for holes were compared with 18 photoemission values from three groups, mostly of simple oxides on GaN. A change of insulator within one group's values was 0.63 eV off, against 1.03 eV for predicting no change, but among the metal oxides alone it was hardly better than predicting no change. Barriers for electrons failed the same check (1.6 eV off, no better than no change), and oxynitrides, the interface's own dipole and the other properties are unchecked.", "properties": {"barrier for holes": {"bar": "missed, with an error in a change of 0.63 eV, where 0.5 was allowed and predicting no change gives 1.03", "least_change_taken_as_resolved": "0.65 eV"}}, "failed": {"barrier for electrons": "an error in a change of 1.63 eV, against a bar of 0.50 and 1.60 for predicting no change"}}, "known_limit": "Against 12 measured cases on GaN and SiC, ten of this method's conduction edges were within about 0.8 eV, as often high as low. MgO's was about 3 eV too low, and that of an oxide of Al and Ti 1.5 eV too high. So a change in the barrier for electrons between insulators was no better than predicting none.", "caveats": ["By our own rule, a cell is partly crystallised if its cations' strongest Bragg peak is over half a perfect crystal's. Glassy ones have 0.15 to 0.4 of it, and some lie between.", "The hybrid's gaps of these glasses can miss those of real films by about 2 eV either way. Silica's is 9.9 eV against a measured 8.9 (Afanas'ev and Stesmans, 2000), and MgO's barriers on GaN are 2.3 eV for holes and 0.1 for electrons, against a measured 1.2 and 2.8 (Supardan and colleagues, 2019)."], "quench_ps": 15.0, "partly_crystallised": false, "density_g_cm3": 2.139, "optical_permittivity_zz": 2.112, "gap_ev": {"r2scan": 5.885, "hse06": 7.06, "dielectric_dependent_pbe0": 10.198, "dielectric_dependent_pbe0_with_vibrations": 9.471}, "cations": {"Be": {"anions_around": 3.318, "median_bond_angstrom": 1.568}, "P": {"anions_around": 4.0, "median_bond_angstrom": 1.526}}, "largest_force_left_ev_angstrom": 0.034, "structure_from_learned_potential": {"lattice_angstrom": [[11.779, 0.0, 0.0], [0.0, 11.779, 0.0], [0.0, 0.0, 11.779]], "sites_fractional": [["O", 0.0267, 0.0481, 0.3924], ["Be", 0.441, 0.5046, 0.4508], ["P", 0.1688, 0.6964, 0.691], ["Be", 0.1927, 0.0421, 0.2008], ["P", 0.6537, 0.6919, 0.8834], ["O", 0.9884, 0.3909, 0.1137], ["O", 0.2771, 0.6521, 0.9495], ["O", 0.8787, 0.6282, 0.9625], ["O", 0.0613, 0.9409, 0.7437], ["P", 0.6591, 0.5601, 0.4444], ["O", 0.7652, 0.3099, 0.5981], ["P", 0.1869, 0.9334, 0.7558], ["O", 0.43, 0.9025, 0.7802], ["O", 0.0641, 0.8353, 0.4287], ["P", 0.8745, 0.7549, 0.9298], ["Be", 0.7095, 0.57, 0.6714], ["O", 0.1001, 0.5186, 0.981], ["Be", 0.2116, 0.0798, 0.5675], ["O", 0.4208, 0.0317, 0.9785], ["P", 0.0835, 0.2409, 0.6902], ["O", 0.9325, 0.8245, 0.0225], ["O", 0.2356, 0.9715, 0.8726], ["O", 0.3933, 0.3905, 0.5265], ["O", 0.9005, 0.5337, 0.2429], ["O", 0.1772, 0.233, 0.7889], ["O", 0.5692, 0.4748, 0.4169], ["P", 0.1172, 0.9445, 0.3906], ["O", 0.2036, 0.3734, 0.4259], ["P", 0.9015, 0.0845, 0.3898], ["O", 0.1133, 0.351, 0.6289], ["O", 0.8864, 0.129, 0.2643], ["O", 0.7276, 0.8086, 0.4531], ["P", 0.2266, 0.3007, 0.8945], ["O", 0.1635, 0.5966, 0.7677], ["O", 0.7855, 0.4533, 0.0813], ["O", 0.6599, 0.5901, 0.9629], ["O", 0.0346, 0.7033, 0.1888], ["O", 0.1456, 0.5314, 0.2899], ["Be", 0.9234, 0.6646, 0.2461], ["P", 0.7187, 0.7672, 0.3331], ["O", 0.1192, 0.3053, 0.9801], ["O", 0.4996, 0.0512, 0.6347], ["P", 0.3028, 0.2353, 0.2409], ["Be", 0.794, 0.1908, 0.5611], ["P", 0.0346, 0.4103, 0.9889], ["O", 0.4067, 0.8359, 0.568], ["Be", 0.9858, 0.7708, 0.5219], ["Be", 0.461, 0.7779, 0.7971], ["P", 0.889, 0.5437, 0.5122], ["O", 0.1565, 0.8177, 0.031], ["O", 0.8881, 0.1818, 0.4719], ["O", 0.261, 0.9957, 0.6692], ["O", 0.4412, 0.824, 0.3268], ["Be", 0.2061, 0.5499, 0.8911], ["O", 0.2598, 0.42, 0.8674], ["O", 0.7109, 0.0944, 0.5999], ["P", 0.2688, 0.7367, 0.0452], ["Be", 0.3825, 0.9788, 0.8702], ["O", 0.8282, 0.7494, 0.2692], ["O", 0.4295, 0.6831, 0.7116], ["O", 0.2087, 0.9945, 0.4639], ["O", 0.94, 0.3944, 0.9055], ["Be", 0.8133, 0.892, 0.5052], ["Be", 0.2058, 0.943, 0.0016], ["O", 0.8237, 0.9873, 0.4119], ["Be", 0.0366, 0.7851, 0.0886], ["Be", 0.9659, 0.8415, 0.7044], ["O", 0.8478, 0.5447, 0.6331], ["O", 0.5851, 0.2415, 0.6903], ["O", 0.904, 0.8579, 0.5882], ["O", 0.2559, 0.6783, 0.1593], ["O", 0.3722, 0.2604, 0.3548], ["O", 0.6533, 0.6179, 0.5565], ["P", 0.3919, 0.7104, 0.5909], ["O", 0.1499, 0.9378, 0.2652], ["P", 0.5219, 0.9081, 0.2848], ["Be", 0.3384, 0.1223, 0.0349], ["O", 0.7765, 0.1963, 0.0922], ["O", 0.7428, 0.7861, 0.9317], ["O", 0.2481, 0.3592, 0.2177], ["O", 0.7822, 0.5052, 0.4336], ["O", 0.3116, 0.2235, 0.9449], ["Be", 0.5981, 0.1266, 0.3719], ["O", 0.0569, 0.7343, 0.641], ["Be", 0.0857, 0.3963, 0.5133], ["Be", 0.777, 0.5512, 0.9959], ["O", 0.6851, 0.1894, 0.2943], ["Be", 0.4391, 0.9333, 0.0624], ["O", 0.5631, 0.1896, 0.4835], ["Be", 0.4223, 0.9407, 0.6532], ["O", 0.2187, 0.8015, 0.7594], ["O", 0.6924, 0.6645, 0.7651], ["O", 0.5556, 0.0061, 0.3637], ["O", 0.0988, 0.1382, 0.6165], ["P", 0.7833, 0.2072, 0.2146], ["O", 0.6456, 0.8438, 0.2567], ["O", 0.5406, 0.75, 0.8947], ["P", 0.5867, 0.1373, 0.5999], ["O", 0.3603, 0.8273, 0.0382], ["O", 0.3806, 0.1988, 0.1498], ["O", 0.2269, 0.0428, 0.0783], ["O", 0.6548, 0.6483, 0.3416], ["P", 0.6894, 0.3315, 0.7015], ["O", 0.9207, 0.7808, 0.8142], ["O", 0.7561, 0.302, 0.8089], ["O", 0.4291, 0.6276, 0.5026], ["Be", 0.145, 0.6432, 0.2156], ["O", 0.5005, 0.9604, 0.1682], ["O", 0.6448, 0.4502, 0.7033], ["Be", 0.8844, 0.3099, 0.821], ["O", 0.206, 0.157, 0.2681], ["O", 0.2904, 0.1977, 0.5418], ["O", 0.3557, 0.4998, 0.3385], ["P", 0.3244, 0.2984, 0.4765], ["O", 0.932, 0.657, 0.4662], ["P", 0.242, 0.4537, 0.3144], ["P", 0.8718, 0.4332, 0.1719], ["O", 0.2528, 0.6824, 0.59], ["O", 0.9672, 0.2425, 0.7441], ["O", 0.9788, 0.4542, 0.4824], ["O", 0.8356, 0.3329, 0.2503]]}, "structure_after_r2scan": {"lattice_angstrom": [[11.956, -0.228, 0.154], [-0.228, 11.496, -0.088], [0.154, -0.088, 11.933]], "sites_fractional": [["O", 0.0365, 0.0595, 0.3944], ["Be", 0.447, 0.5059, 0.4526], ["P", 0.1695, 0.6908, 0.6848], ["Be", 0.1833, 0.0477, 0.1968], ["P", 0.6612, 0.6985, 0.8813], ["O", 0.9796, 0.3965, 0.1094], ["O", 0.2716, 0.6499, 0.9401], ["O", 0.875, 0.6236, 0.9644], ["O", 0.0651, 0.9373, 0.7465], ["P", 0.6647, 0.554, 0.448], ["O", 0.7727, 0.3164, 0.6026], ["P", 0.1887, 0.9325, 0.7553], ["O", 0.4302, 0.9075, 0.7837], ["O", 0.0579, 0.8399, 0.4265], ["P", 0.8804, 0.7524, 0.9319], ["Be", 0.718, 0.5751, 0.6724], ["O", 0.0897, 0.5193, 0.9695], ["Be", 0.2105, 0.078, 0.5684], ["O", 0.4142, 0.0364, 0.9835], ["P", 0.0733, 0.2296, 0.6909], ["O", 0.9409, 0.8224, 0.023], ["O", 0.2353, 0.9717, 0.8714], ["O", 0.3924, 0.3935, 0.5248], ["O", 0.8948, 0.5386, 0.2433], ["O", 0.1635, 0.2257, 0.7884], ["O", 0.5721, 0.4682, 0.4196], ["P", 0.1181, 0.9495, 0.3896], ["O", 0.2027, 0.3809, 0.4327], ["P", 0.9122, 0.0895, 0.3951], ["O", 0.0999, 0.3443, 0.6316], ["O", 0.896, 0.131, 0.2715], ["O", 0.7264, 0.8126, 0.4588], ["P", 0.2147, 0.2972, 0.8909], ["O", 0.1545, 0.5911, 0.7619], ["O", 0.778, 0.454, 0.0856], ["O", 0.6588, 0.5928, 0.9576], ["O", 0.0365, 0.7084, 0.196], ["O", 0.1511, 0.5478, 0.3076], ["Be", 0.9255, 0.6719, 0.2591], ["P", 0.722, 0.7699, 0.3394], ["O", 0.1097, 0.3026, 0.9792], ["O", 0.4986, 0.0543, 0.6303], ["P", 0.2935, 0.2467, 0.2387], ["Be", 0.7971, 0.1962, 0.5595], ["P", 0.0254, 0.4069, 0.9845], ["O", 0.409, 0.8373, 0.5723], ["Be", 0.9882, 0.7695, 0.5214], ["Be", 0.4681, 0.7829, 0.7997], ["P", 0.8902, 0.5422, 0.5092], ["O", 0.1579, 0.8144, 0.0295], ["O", 0.8961, 0.1903, 0.4755], ["O", 0.262, 0.9987, 0.6691], ["O", 0.438, 0.8111, 0.3124], ["Be", 0.1971, 0.5479, 0.8823], ["O", 0.2499, 0.4184, 0.8599], ["O", 0.7081, 0.0978, 0.5901], ["P", 0.2666, 0.7332, 0.0383], ["Be", 0.38, 0.9821, 0.8743], ["O", 0.8323, 0.76, 0.2763], ["O", 0.4321, 0.6852, 0.7156], ["O", 0.211, 0.9945, 0.4622], ["O", 0.9316, 0.3797, 0.9067], ["Be", 0.8205, 0.8889, 0.5123], ["Be", 0.1991, 0.9444, 0.9978], ["O", 0.8389, 0.9856, 0.4206], ["Be", 0.0389, 0.7821, 0.0908], ["Be", 0.9677, 0.8382, 0.707], ["O", 0.852, 0.5529, 0.6297], ["O", 0.5866, 0.2467, 0.683], ["O", 0.9063, 0.8514, 0.5941], ["O", 0.2508, 0.6713, 0.1493], ["O", 0.3615, 0.2642, 0.3519], ["O", 0.66, 0.6138, 0.5592], ["P", 0.3971, 0.7088, 0.5965], ["O", 0.1498, 0.9406, 0.2651], ["P", 0.5223, 0.8989, 0.2762], ["Be", 0.3291, 0.1281, 0.033], ["O", 0.795, 0.1789, 0.0961], ["O", 0.7535, 0.7906, 0.9342], ["O", 0.2455, 0.3743, 0.2244], ["O", 0.7838, 0.4961, 0.4366], ["O", 0.2981, 0.2219, 0.939], ["Be", 0.5981, 0.1222, 0.3686], ["O", 0.0648, 0.7286, 0.6302], ["Be", 0.0799, 0.394, 0.5192], ["Be", 0.7688, 0.5499, 0.9975], ["O", 0.6935, 0.1748, 0.2929], ["Be", 0.4395, 0.9344, 0.0607], ["O", 0.5657, 0.1912, 0.4779], ["Be", 0.4234, 0.9432, 0.6572], ["O", 0.2195, 0.7993, 0.7535], ["O", 0.7027, 0.6742, 0.7639], ["O", 0.5446, 0.0028, 0.3556], ["O", 0.094, 0.1263, 0.6164], ["P", 0.7933, 0.1978, 0.2166], ["O", 0.6477, 0.8397, 0.264], ["O", 0.5531, 0.7613, 0.89], ["P", 0.5872, 0.1411, 0.5925], ["O", 0.3617, 0.8237, 0.0328], ["O", 0.3691, 0.2126, 0.145], ["O", 0.2176, 0.046, 0.0757], ["O", 0.6649, 0.6428, 0.3466], ["P", 0.6942, 0.3328, 0.7045], ["O", 0.9294, 0.7729, 0.8166], ["O", 0.7513, 0.2904, 0.8085], ["O", 0.4428, 0.6287, 0.5096], ["Be", 0.145, 0.6508, 0.2211], ["O", 0.5147, 0.9472, 0.1579], ["O", 0.6565, 0.4545, 0.7157], ["Be", 0.8774, 0.2924, 0.8228], ["O", 0.1937, 0.167, 0.2618], ["O", 0.2822, 0.201, 0.5404], ["O", 0.3585, 0.511, 0.3463], ["P", 0.318, 0.303, 0.4747], ["O", 0.9323, 0.657, 0.4564], ["P", 0.2436, 0.4677, 0.3248], ["P", 0.8656, 0.4366, 0.1706], ["O", 0.2613, 0.6709, 0.5918], ["O", 0.9575, 0.2237, 0.745], ["O", 0.9792, 0.4528, 0.4835], ["O", 0.8327, 0.3324, 0.2484]]}, "run_times": ["r²SCAN and HSE06 on the channel's crystal in our DFT code (8 atoms): 8 s on 16 vCPUs (Intel Xeon).", "melt, quench and vibrations of the glass with PET-MAD, 6 runs (121 atoms): 2,097 to 3,179 s each on 4 vCPUs (AMD EPYC).", "r²SCAN relaxation of the glass in our DFT code, 6 runs (121 atoms): 246 to 462 s each on 16 vCPUs (Intel Xeon).", "levels of the glass in our DFT code, once with HSE06 and twice with dielectric-dependent PBE0, 6 runs (121 atoms): 298 to 713 s each on 16 vCPUs (Intel Xeon).", "melt and quench of the insulator on the channel with PET-MAD, 10 runs (290 atoms): 1,028 to 1,959 s each on 16 vCPUs (AMD EPYC, Intel Xeon).", "r²SCAN relaxation of the stack in our DFT code, 10 runs (386 atoms): 204 to 654 s each on 16 vCPUs (Intel Xeon)."]}